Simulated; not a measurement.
{"material": "amorphous Ta₀.₇Ga₀.₃O₂.₂ on Si", "family": "amorphous insulators on silicon, germanium and other cubic channels", "design": {"channel": "Si", "host": "Ta", "guest": "Ga", "share": 0.3, "nitrogen": 0}, "what": "one periodic stack of amorphous Ta₀.₇Ga₀.₃O₂.₂ and Si(001), with two interfaces", "formula": "Ga11Ta25O95Si88", "method": "A stack is periodic, with two abrupt interfaces on Si(001), and has no native oxide, interlayer, hydrogen or fixed charge. The insulator has just enough extra anions to take the electrons of the faces' cut bonds. The insulator was melted and quenched between the faces by the learned potential PET-MAD, with every mass set to 25 u, under restraints that keep the channel whole, its back bonds free of anions, the anions apart and the film unpolarised. Then r²SCAN relaxed it for up to about eight steps at one k-point, with the channel's inner planes held, and lined up the two sides by the potentials at their atoms. The insulator's edges are medians over 6 cells of the glass alone, which PET-MAD quenched and r²SCAN relaxed. They are from PBE0 with 1/ε∞ of exact exchange, in one snapshot of PET-MAD's zero-point and 300 K vibrations. The channel's edges are HSE06's at r²SCAN's lattice, with the valence edge raised as spin–orbit coupling raises r²SCAN's. The code is our DFT code, but for the channel's lattice and spin–orbit shift and the glass's ε∞, which are VASP's.", "check_against_measurements": {"summary": "This method failed its check, against internal photoemission from one group on 12 channels and photoemission from seven groups on silicon. Between channels, a change in the insulator's conduction edge over the channel's valence edge was 0.68 eV off (root mean square), where 0.5 was allowed and predicting no change gives 0.70. A change of insulator was 0.69 eV off for electrons, against 0.64, and 0.87 for holes, against 0.92. Without silica, both were about twice as far off as predicting no change. Against internal photoemission, the conduction edges of insulators other than silica lay 0.5 eV too low on silicon, on average, and 0.5 eV too high on germanium. Barriers for holes were 0.7 eV too high on average, and Al₂O₃'s and HfO₂'s on silicon 0.9 to 2.3 eV too high. Nine of the alloy channels weren't compared, SiGe among them. The channel's gap, which the barrier for electrons subtracts, is unchecked, as are the density, the permittivity and the bonds.", "properties": {}}, "caveats": ["The potential feels no long-range field, and it sets where the ions near the interface end up, and so the interface's dipole. Melting eight pairs again in r²SCAN moved their mean barriers by up to 0.7 eV, and the standard errors leave that out.", "A stack has a gap if r²SCAN gives it over 0.3 eV at its one k-point. The others are averaged in, and the mean is unsound if they are the majority.", "By our own rule, a cell is partly crystallised if its cations' strongest Bragg peak is over half a perfect crystal's. Glassy ones have 0.15 to 0.4 of it, and some lie between.", "The hybrid's gaps of these glasses can miss those of real films by about 2 eV either way. Silica's is 9.9 eV against a measured 8.9 (Afanas'ev and Stesmans, 2000)."], "against_photoemission": "This very pair wasn't compared. In the check's Ta₂O₅ on Si, the barrier for holes is 0.53 eV above one group's measured value. This design may miss by another amount.", "this_stack": {"electron_barrier_ev": 0.47, "hole_barrier_ev": 4.467, "r2scan_gap_at_one_k_point_ev": 0.367}, "mean_of_all_stacks": {"electron_barrier_ev": 0.828, "hole_barrier_ev": 4.109, "percent_with_a_gap": 90.0}, "partly_crystallised": false, "strongest_bragg_peak_of_the_cations": 0.238, "mean_atom_of_the_channel_faces": {"bonds_to_insulator_anions": 2.0, "bonds_to_insulator_cations": 0.0, "bonds_along_the_face": 0.0, "share_with_under_four_bonds": 0.0}, "largest_force_left_ev_angstrom": 0.112, "quench_ps": 13.8, "structure_from_learned_potential": {"lattice_angstrom": [[10.88, 0.0, 0.0], [0.0, 10.88, 0.0], [0.0, 0.0, 33.829]], "sites_fractional": [["Si", 0.0331, 0.0156, 0.4019], ["Si", 0.2163, 0.2413, 0.3949], ["Si", 0.9673, 0.4671, 0.3967], ["Si", 0.2594, 0.7777, 0.4037], ["Si", 0.4708, 0.9794, 0.3982], ["Si", 0.7761, 0.2504, 0.4015], ["Si", 0.5227, 0.5294, 0.4073], ["Si", 0.7165, 0.7507, 0.4006], ["Si", 0.1094, 0.3731, 0.3547], ["Si", 0.3694, 0.1301, 0.3612], ["Si", 0.1276, 0.8756, 0.3593], ["Si", 0.3683, 0.6221, 0.3666], ["Si", 0.6243, 0.3736, 0.3671], ["Si", 0.879, 0.1129, 0.3609], ["Si", 0.6098, 0.8742, 0.3567], ["Si", 0.8661, 0.6313, 0.3648], ["Si", 0.9913, 0.241, 0.3183], ["Si", 0.2513, 0.0016, 0.3202], ["Si", 0.9969, 0.7479, 0.3227], ["Si", 0.249, 0.501, 0.3223], ["Si", 0.5016, 0.2533, 0.3233], ["Si", 0.747, 0.9963, 0.3209], ["Si", 0.4882, 0.7406, 0.3208], ["Si", 0.747, 0.4989, 0.3235], ["Si", 0.125, 0.125, 0.2814], ["Si", 0.375, 0.375, 0.2814], ["Si", 0.125, 0.625, 0.2814], ["Si", 0.375, 0.875, 0.2814], ["Si", 0.625, 0.125, 0.2814], ["Si", 0.875, 0.375, 0.2814], ["Si", 0.625, 0.625, 0.2814], ["Si", 0.875, 0.875, 0.2814], ["Si", 0.0, 0.0, 0.2412], ["Si", 0.25, 0.25, 0.2412], ["Si", 0.0, 0.5, 0.2412], ["Si", 0.25, 0.75, 0.2412], ["Si", 0.5, 0.0, 0.2412], ["Si", 0.75, 0.25, 0.2412], ["Si", 0.5, 0.5, 0.2412], ["Si", 0.75, 0.75, 0.2412], ["Si", 0.125, 0.375, 0.201], ["Si", 0.375, 0.125, 0.201], ["Si", 0.125, 0.875, 0.201], ["Si", 0.375, 0.625, 0.201], ["Si", 0.625, 0.375, 0.201], ["Si", 0.875, 0.125, 0.201], ["Si", 0.625, 0.875, 0.201], ["Si", 0.875, 0.625, 0.201], ["Si", 0.0, 0.25, 0.1608], ["Si", 0.25, 0.0, 0.1608], ["Si", 0.0, 0.75, 0.1608], ["Si", 0.25, 0.5, 0.1608], ["Si", 0.5, 0.25, 0.1608], ["Si", 0.75, 0.0, 0.1608], ["Si", 0.5, 0.75, 0.1608], ["Si", 0.75, 0.5, 0.1608], ["Si", 0.125, 0.125, 0.1206], ["Si", 0.375, 0.375, 0.1206], ["Si", 0.125, 0.625, 0.1206], ["Si", 0.375, 0.875, 0.1206], ["Si", 0.625, 0.125, 0.1206], ["Si", 0.875, 0.375, 0.1206], ["Si", 0.625, 0.625, 0.1206], ["Si", 0.875, 0.875, 0.1206], ["Si", 0.9967, 0.0026, 0.0774], ["Si", 0.2446, 0.2513, 0.0802], ["Si", 0.007, 0.4976, 0.0788], ["Si", 0.2537, 0.7441, 0.079], ["Si", 0.502, 0.9982, 0.0816], ["Si", 0.7525, 0.2489, 0.0811], ["Si", 0.4997, 0.5067, 0.0801], ["Si", 0.7493, 0.754, 0.0772], ["Si", 0.1324, 0.3739, 0.0348], ["Si", 0.3742, 0.1233, 0.0443], ["Si", 0.1315, 0.8737, 0.0403], ["Si", 0.3811, 0.6241, 0.0348], ["Si", 0.632, 0.3821, 0.0437], ["Si", 0.8657, 0.131, 0.0355], ["Si", 0.6219, 0.8883, 0.0361], ["Si", 0.8851, 0.6265, 0.0393], ["Si", 0.9765, 0.2748, 0.9955], ["Si", 0.2745, 0.9843, 0.0016], ["Si", 0.0044, 0.7586, 0.998], ["Si", 0.2955, 0.4621, 0.9934], ["Si", 0.4958, 0.2594, 0.0088], ["Si", 0.6945, 0.0575, 0.9939], ["Si", 0.4805, 0.7814, 0.9948], ["Si", 0.7756, 0.481, 0.0017], ["O", 0.9993, 0.3108, 0.5995], ["O", 0.1482, 0.8528, 0.6203], ["O", 0.6303, 0.0422, 0.598], ["O", 0.2773, 0.7423, 0.8015], ["Ga", 0.879, 0.0115, 0.768], ["O", 0.2358, 0.014, 0.6831], ["O", 0.5139, 0.738, 0.7689], ["O", 0.6948, 0.5619, 0.8034], ["O", 0.1686, 0.8365, 0.5414], ["O", 0.3312, 0.1813, 0.7313], ["O", 0.6622, 0.0717, 0.8586], ["O", 0.9673, 0.7669, 0.6792], ["Ta", 0.4558, 0.0676, 0.7532], ["O", 0.2889, 0.9658, 0.7615], ["Ta", 0.0283, 0.8635, 0.5737], ["O", 0.3869, 0.0727, 0.557], ["Ga", 0.7043, 0.0065, 0.4396], ["O", 0.7101, 0.2861, 0.6662], ["O", 0.2559, 0.3385, 0.4276], ["Ga", 0.7781, 0.1815, 0.8395], ["O", 0.1506, 0.4808, 0.7928], ["Ta", 0.0634, 0.5268, 0.4913], ["O", 0.9773, 0.6968, 0.59], ["O", 0.624, 0.4363, 0.7333], ["Ga", 0.0362, 0.8049, 0.7271], ["O", 0.5893, 0.1651, 0.9851], ["O", 0.0846, 0.7434, 0.88], ["O", 0.1497, 0.1957, 0.5404], ["O", 0.9684, 0.913, 0.521], ["O", 0.2997, 0.6891, 0.8916], ["O", 0.0279, 0.9682, 0.7408], ["O", 0.8548, 0.471, 0.7397], ["O", 0.1228, 0.1336, 0.4112], ["O", 0.6013, 0.5026, 0.6522], ["O", 0.1912, 0.763, 0.4462], ["O", 0.2042, 0.7877, 0.7126], ["O", 0.7158, 0.2707, 0.8], ["Ta", 0.6688, 0.6507, 0.9218], ["Ta", 0.9796, 0.6414, 0.6429], ["O", 0.2509, 0.5142, 0.9511], ["O", 0.1184, 0.1719, 0.875], ["Ta", 0.3444, 0.7905, 0.7522], ["O", 0.9013, 0.0742, 0.8175], ["O", 0.9977, 0.6991, 0.7667], ["Ga", 0.0705, 0.0901, 0.8307], ["O", 0.1164, 0.1667, 0.7836], ["O", 0.9474, 0.4274, 0.5202], ["O", 0.4439, 0.1577, 0.6604], ["O", 0.373, 0.8829, 0.9828], ["Ta", 0.9153, 0.4451, 0.87], ["O", 0.3711, 0.8759, 0.4108], ["O", 0.7579, 0.1622, 0.4411], ["O", 0.7968, 0.5404, 0.8918], ["O", 0.0688, 0.4898, 0.8922], ["O", 0.8573, 0.5332, 0.6577], ["O", 0.1366, 0.9373, 0.8273], ["Ta", 0.5489, 0.9711, 0.8339], ["Ta", 0.7219, 0.1349, 0.6946], ["Ga", 0.2888, 0.5647, 0.7937], ["Ta", 0.6471, 0.8398, 0.7338], ["Ga", 0.7272, 0.4146, 0.7771], ["Ta", 0.0055, 0.5309, 0.7654], ["O", 0.4598, 0.8989, 0.7201], ["O", 0.9046, 0.854, 0.9816], ["O", 0.3356, 0.6943, 0.661], ["Ga", 0.6281, 0.3622, 0.6242], ["O", 0.6756, 0.9577, 0.6942], ["O", 0.8666, 0.2826, 0.8728], ["O", 0.5214, 0.2677, 0.5963], ["O", 0.0113, 0.9447, 0.4436], ["Ga", 0.3429, 0.3976, 0.4684], ["O", 0.3981, 0.9415, 0.625], ["O", 0.5768, 0.1572, 0.7262], ["O", 0.6208, 0.8127, 0.8342], ["O", 0.1332, 0.5694, 0.6433], ["O", 0.7059, 0.5424, 0.9642], ["Ga", 0.1038, 0.1765, 0.5932], ["Ta", 0.0979, 0.0878, 0.9228], ["Ta", 0.2512, 0.5631, 0.6877], ["O", 0.1002, 0.532, 0.7167], ["O", 0.7466, 0.4082, 0.5857], ["Ta", 0.1652, 0.0877, 0.7388], ["O", 0.5406, 0.024, 0.4383], ["O", 0.7607, 0.8526, 0.4343], ["O", 0.2098, 0.954, 0.9045], ["O", 0.3709, 0.2502, 0.4932], ["O", 0.4019, 0.3545, 0.9848], ["O", 0.8708, 0.3625, 0.4131], ["Ta", 0.1018, 0.8636, 0.4869], ["O", 0.9221, 0.4759, 0.8158], ["O", 0.9628, 0.995, 0.9106], ["O", 0.0808, 0.6943, 0.9615], ["O", 0.4335, 0.5364, 0.815], ["O", 0.0324, 0.6884, 0.4978], ["O", 0.7679, 0.7811, 0.9106], ["O", 0.5673, 0.614, 0.8787], ["O", 0.2446, 0.1926, 0.6205], ["Ta", 0.2863, 0.2265, 0.6744], ["O", 0.2041, 0.0672, 0.9692], ["Ta", 0.2282, 0.8451, 0.864], ["O", 0.8393, 0.881, 0.5859], ["Ta", 0.1579, 0.6259, 0.9156], ["O", 0.4717, 0.4822, 0.4494], ["O", 0.8024, 0.8656, 0.7562], ["Ta", 0.709, 0.519, 0.6946], ["O", 0.6835, 0.686, 0.7077], ["O", 0.1263, 0.2097, 0.699], ["O", 0.226, 0.4867, 0.4975], ["O", 0.5467, 0.7313, 0.9543], ["O", 0.0217, 0.2183, 0.9534], ["Ga", 0.8421, 0.9095, 0.9356], ["Ta", 0.808, 0.0411, 0.5966], ["O", 0.0353, 0.5091, 0.4381], ["Ta", 0.4709, 0.1038, 0.6068], ["O", 0.8756, 0.3824, 0.9836], ["Ta", 0.2774, 0.8682, 0.6552], ["O", 0.4512, 0.107, 0.8058], ["O", 0.2241, 0.9987, 0.4849], ["O", 0.7255, 0.0173, 0.9496], ["O", 0.3291, 0.6057, 0.7385], ["O", 0.3086, 0.4021, 0.6758], ["O", 0.8383, 0.1366, 0.7331], ["O", 0.6234, 0.6408, 0.4161], ["O", 0.8261, 0.078, 0.6487], ["O", 0.5974, 0.9656, 0.7765], ["Ta", 0.5653, 0.6454, 0.8228], ["O", 0.4006, 0.9097, 0.8539], ["Ta", 0.2846, 0.1261, 0.5169], ["Ta", 0.8774, 0.334, 0.5632], ["O", 0.8232, 0.1735, 0.5557], ["O", 0.0067, 0.0388, 0.5921]]}, "structure_after_r2scan": {"lattice_angstrom": [[10.88, 0.0, 0.0], [0.0, 10.88, 0.0], [0.0, 0.0, 33.829]], "sites_fractional": [["Si", 0.0347, 0.0138, 0.4019], ["Si", 0.2165, 0.2381, 0.3964], ["Si", 0.9694, 0.469, 0.398], ["Si", 0.2651, 0.777, 0.4026], ["Si", 0.4726, 0.9788, 0.3996], ["Si", 0.7803, 0.2538, 0.4022], ["Si", 0.5293, 0.5286, 0.4072], ["Si", 0.7185, 0.7499, 0.4011], ["Si", 0.1126, 0.3738, 0.3565], ["Si", 0.3718, 0.13, 0.3627], ["Si", 0.1291, 0.8745, 0.3597], ["Si", 0.3728, 0.6205, 0.3671], ["Si", 0.6286, 0.3741, 0.3673], ["Si", 0.8805, 0.1144, 0.3618], ["Si", 0.6122, 0.8746, 0.3575], ["Si", 0.8682, 0.6314, 0.3655], ["Si", 0.9941, 0.2428, 0.3189], ["Si", 0.2528, 0.0028, 0.3207], ["Si", 0.9976, 0.7477, 0.3226], ["Si", 0.2503, 0.5013, 0.3224], ["Si", 0.5026, 0.2535, 0.3236], ["Si", 0.7485, 0.9976, 0.3212], ["Si", 0.4896, 0.7421, 0.3209], ["Si", 0.749, 0.4996, 0.3235], ["Si", 0.125, 0.125, 0.2814], ["Si", 0.375, 0.375, 0.2814], ["Si", 0.125, 0.625, 0.2814], ["Si", 0.375, 0.875, 0.2814], ["Si", 0.625, 0.125, 0.2814], ["Si", 0.875, 0.375, 0.2814], ["Si", 0.625, 0.625, 0.2814], ["Si", 0.875, 0.875, 0.2814], ["Si", 0.0, 0.0, 0.2412], ["Si", 0.25, 0.25, 0.2412], ["Si", 0.0, 0.5, 0.2412], ["Si", 0.25, 0.75, 0.2412], ["Si", 0.5, 0.0, 0.2412], ["Si", 0.75, 0.25, 0.2412], ["Si", 0.5, 0.5, 0.2412], ["Si", 0.75, 0.75, 0.2412], ["Si", 0.125, 0.375, 0.201], ["Si", 0.375, 0.125, 0.201], ["Si", 0.125, 0.875, 0.201], ["Si", 0.375, 0.625, 0.201], ["Si", 0.625, 0.375, 0.201], ["Si", 0.875, 0.125, 0.201], ["Si", 0.625, 0.875, 0.201], ["Si", 0.875, 0.625, 0.201], ["Si", 0.0, 0.25, 0.1608], ["Si", 0.25, 0.0, 0.1608], ["Si", 0.0, 0.75, 0.1608], ["Si", 0.25, 0.5, 0.1608], ["Si", 0.5, 0.25, 0.1608], ["Si", 0.75, 0.0, 0.1608], ["Si", 0.5, 0.75, 0.1608], ["Si", 0.75, 0.5, 0.1608], ["Si", 0.125, 0.125, 0.1206], ["Si", 0.375, 0.375, 0.1206], ["Si", 0.125, 0.625, 0.1206], ["Si", 0.375, 0.875, 0.1206], ["Si", 0.625, 0.125, 0.1206], ["Si", 0.875, 0.375, 0.1206], ["Si", 0.625, 0.625, 0.1206], ["Si", 0.875, 0.875, 0.1206], ["Si", 0.9973, 0.0011, 0.0782], ["Si", 0.2452, 0.2503, 0.0811], ["Si", 0.0071, 0.4973, 0.0794], ["Si", 0.2546, 0.7434, 0.0798], ["Si", 0.5025, 0.9972, 0.0823], ["Si", 0.7534, 0.2479, 0.0818], ["Si", 0.5001, 0.5061, 0.081], ["Si", 0.7505, 0.7534, 0.0778], ["Si", 0.1322, 0.3723, 0.0362], ["Si", 0.3743, 0.1223, 0.0456], ["Si", 0.1334, 0.8737, 0.0414], ["Si", 0.3816, 0.623, 0.0359], ["Si", 0.6318, 0.3812, 0.0453], ["Si", 0.8658, 0.1275, 0.0366], ["Si", 0.6236, 0.8869, 0.0372], ["Si", 0.8851, 0.626, 0.0398], ["Si", 0.9762, 0.2724, 0.9988], ["Si", 0.277, 0.9831, 0.0035], ["Si", 0.0064, 0.7589, 0.0001], ["Si", 0.2955, 0.46, 0.9967], ["Si", 0.4963, 0.2581, 0.0112], ["Si", 0.6946, 0.0558, 0.9965], ["Si", 0.4814, 0.7801, 0.9976], ["Si", 0.7758, 0.4782, 0.0043], ["O", 0.0039, 0.3059, 0.5975], ["O", 0.1487, 0.8434, 0.6236], ["O", 0.6365, 0.0397, 0.6021], ["O", 0.2823, 0.7432, 0.802], ["Ga", 0.8843, 0.0123, 0.7701], ["O", 0.2376, 0.0117, 0.6847], ["O", 0.5199, 0.7391, 0.7697], ["O", 0.7008, 0.5627, 0.8054], ["O", 0.1792, 0.8647, 0.5431], ["O", 0.3353, 0.1801, 0.7322], ["O", 0.6625, 0.0756, 0.8599], ["O", 0.9692, 0.7699, 0.6815], ["Ta", 0.4641, 0.0698, 0.7526], ["O", 0.2964, 0.965, 0.7625], ["Ta", 0.0309, 0.863, 0.5713], ["O", 0.3995, 0.0713, 0.5579], ["Ga", 0.705, 0.007, 0.4373], ["O", 0.7199, 0.2924, 0.6689], ["O", 0.2483, 0.3239, 0.4334], ["Ga", 0.7809, 0.1835, 0.8415], ["O", 0.1554, 0.4834, 0.7959], ["Ta", 0.0797, 0.5237, 0.4916], ["O", 0.9822, 0.6975, 0.5903], ["O", 0.63, 0.4408, 0.7351], ["Ga", 0.041, 0.8047, 0.7287], ["O", 0.5902, 0.1637, 0.9878], ["O", 0.0908, 0.7335, 0.8777], ["O", 0.1647, 0.1863, 0.5388], ["O", 0.9677, 0.8906, 0.5203], ["O", 0.3037, 0.6945, 0.8965], ["O", 0.0338, 0.9672, 0.7438], ["O", 0.8614, 0.4702, 0.7407], ["O", 0.1233, 0.1305, 0.4128], ["O", 0.6075, 0.5033, 0.6536], ["O", 0.1963, 0.7597, 0.4462], ["O", 0.2081, 0.7857, 0.7144], ["O", 0.72, 0.2735, 0.8017], ["Ta", 0.6703, 0.6484, 0.925], ["Ta", 0.9858, 0.649, 0.6435], ["O", 0.2497, 0.5128, 0.954], ["O", 0.1227, 0.1706, 0.8771], ["Ta", 0.351, 0.7898, 0.7532], ["O", 0.9051, 0.0765, 0.8193], ["O", 0.0047, 0.6983, 0.7684], ["Ga", 0.0747, 0.0888, 0.8333], ["O", 0.1231, 0.1655, 0.786], ["O", 0.9605, 0.4272, 0.5208], ["O", 0.4429, 0.1525, 0.662], ["O", 0.3744, 0.8809, 0.985], ["Ta", 0.9195, 0.4455, 0.8717], ["O", 0.374, 0.8747, 0.4131], ["O", 0.7558, 0.1642, 0.441], ["O", 0.802, 0.5394, 0.8938], ["O", 0.0711, 0.4858, 0.8951], ["O", 0.8653, 0.5396, 0.6593], ["O", 0.1388, 0.9365, 0.8283], ["Ta", 0.5506, 0.9739, 0.8348], ["Ta", 0.7325, 0.1368, 0.6956], ["Ga", 0.2948, 0.5649, 0.7947], ["Ta", 0.6531, 0.8404, 0.7347], ["Ga", 0.7346, 0.4169, 0.7785], ["Ta", 0.0113, 0.5306, 0.7674], ["O", 0.4676, 0.9009, 0.7211], ["O", 0.9082, 0.8591, 0.9853], ["O", 0.3439, 0.695, 0.6643], ["Ga", 0.6393, 0.3644, 0.6252], ["O", 0.6854, 0.9605, 0.6958], ["O", 0.8707, 0.2826, 0.8746], ["O", 0.5303, 0.2654, 0.6002], ["O", 0.0194, 0.9446, 0.4456], ["Ga", 0.3533, 0.3895, 0.4679], ["O", 0.4009, 0.9406, 0.6264], ["O", 0.5868, 0.1611, 0.727], ["O", 0.6254, 0.8151, 0.8357], ["O", 0.1379, 0.5732, 0.6461], ["O", 0.7054, 0.5358, 0.9658], ["Ga", 0.1101, 0.1749, 0.5899], ["Ta", 0.0988, 0.0889, 0.9255], ["Ta", 0.2569, 0.5609, 0.6892], ["O", 0.1102, 0.5291, 0.7194], ["O", 0.7571, 0.4082, 0.5873], ["Ta", 0.1703, 0.0872, 0.7412], ["O", 0.5407, 0.0218, 0.4404], ["O", 0.7627, 0.8519, 0.4351], ["O", 0.2064, 0.9485, 0.9059], ["O", 0.3886, 0.2451, 0.4947], ["O", 0.4011, 0.3529, 0.9873], ["O", 0.8755, 0.3643, 0.4162], ["Ta", 0.1152, 0.8623, 0.4853], ["O", 0.9264, 0.4769, 0.8169], ["O", 0.964, 0.9953, 0.9139], ["O", 0.0791, 0.6986, 0.9613], ["O", 0.4385, 0.542, 0.8171], ["O", 0.0682, 0.6848, 0.5045], ["O", 0.7727, 0.7768, 0.9158], ["O", 0.5736, 0.6125, 0.8801], ["O", 0.2425, 0.1933, 0.6215], ["Ta", 0.2861, 0.223, 0.6748], ["O", 0.2094, 0.0651, 0.9699], ["Ta", 0.2281, 0.842, 0.8658], ["O", 0.8416, 0.8826, 0.5891], ["Ta", 0.1616, 0.623, 0.9183], ["O", 0.4791, 0.4768, 0.4493], ["O", 0.8057, 0.8673, 0.7586], ["Ta", 0.7159, 0.519, 0.6957], ["O", 0.6898, 0.6864, 0.7092], ["O", 0.1295, 0.2082, 0.7017], ["O", 0.2388, 0.4753, 0.4989], ["O", 0.5489, 0.7287, 0.957], ["O", 0.0226, 0.2163, 0.9564], ["Ga", 0.8433, 0.9101, 0.9391], ["Ta", 0.8144, 0.0428, 0.5977], ["O", 0.0396, 0.5179, 0.4389], ["Ta", 0.477, 0.1012, 0.6079], ["O", 0.876, 0.3798, 0.9865], ["Ta", 0.2801, 0.8657, 0.6564], ["O", 0.4576, 0.1098, 0.8051], ["O", 0.2396, 0.9935, 0.4823], ["O", 0.7246, 0.0159, 0.9519], ["O", 0.3362, 0.604, 0.7399], ["O", 0.3115, 0.3987, 0.6777], ["O", 0.8458, 0.1376, 0.735], ["O", 0.6273, 0.6406, 0.4185], ["O", 0.837, 0.0843, 0.6497], ["O", 0.6004, 0.9645, 0.7776], ["Ta", 0.5727, 0.6476, 0.8253], ["O", 0.4036, 0.9121, 0.8548], ["Ta", 0.3008, 0.1183, 0.5153], ["Ta", 0.8823, 0.3333, 0.5614], ["O", 0.8271, 0.171, 0.5558], ["O", 0.0125, 0.0367, 0.5912]]}, "definitions": "The barrier for holes is the channel's valence edge less the insulator's, and that for electrons is the insulator's conduction edge less the channel's. By our own rule, the glass's valence edge passes over one filled level for every 20 anions, which in oxides usually puts it 0.2 to 0.7 eV under the highest, and with nitrogen can put it further. Its conduction edge passes over up to as many empty levels that are spread over fewer than ten atoms.", "run_times": ["r²SCAN and HSE06 on the channel's crystal in our DFT code (8 atoms): 26 s on 16 vCPUs (Intel Xeon).", "melt, quench and vibrations of the glass with PET-MAD, 6 runs (96 atoms): 1,334 to 1,470 s each on 4 vCPUs (AMD EPYC).", "r²SCAN relaxation of the glass in our DFT code, 6 runs (96 atoms): 262 to 1,346 s each on 16 vCPUs (Intel Xeon).", "levels of the glass in our DFT code, once with HSE06 and twice with dielectric-dependent PBE0, 6 runs (96 atoms): 199 to 404 s each on 16 vCPUs (AMD EPYC).", "melt and quench of the insulator on the channel with PET-MAD, 10 runs (219 atoms): 536 to 1,409 s each on 16 vCPUs (AMD EPYC, Intel Xeon).", "r²SCAN relaxation of the stack in our DFT code, 10 runs (219 atoms): 137 to 430 s each on 16 vCPUs (AMD EPYC, Intel Xeon)."]}